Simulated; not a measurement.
{"formula": "Ni12GaSi3", "space_group": "P4/mmm", "property": "Bader charges", "method": {"name": "r²SCAN, with Bader's analysis of the density", "program": "our DFT code", "known_error": "In our tests on over 100 crystals, our DFT code's and VASP's mean charges of an element differed by 0.01 e in the median, and by about 0.3 e at most, in perchlorates, where our DFT code's match a calculation with all the electrons."}, "notes": ["A Bader charge is not an oxidation state: in a salt it's usually smaller, and in an alloy it also counts how the atoms share the space.", "Our own script averages the atoms' charges, and gives any maximum of the density on a bond between two like atoms of a non-metal or metalloid to those atoms.", "Electrons between the atoms, as in an electride, count as an atom's unless the density has a maximum there."], "caution": "The crystal's structure or ground state is in some doubt; see the notes after the results.", "values": {"mean_charges_e": {"Ni": -0.15, "Ga": 0.46, "Si": 0.46}, "mean_basin_volumes_Å3": {"Ni": 10.5, "Ga": 10.8, "Si": 10.7}}, "structure": {"cell": {"a": 3.483, "c": 13.933}, "sites": [["Ni", "1a", 0, 0, 0], ["Ni", "1b", 0, 0, 0.5], ["Ni", "2g", 0, 0, 0.2535], ["Ni", "4i", 0, 0.5, 0.1302], ["Ni", "4i", 0, 0.5, 0.3763], ["Ga", "1c", 0.5, 0.5, 0], ["Si", "1d", 0.5, 0.5, 0.5], ["Si", "2h", 0.5, 0.5, 0.2508]], "relaxed_in": "r²SCAN", "starting_structure": "a calculated one from the Alexandria database"}, "ground_state": {"method": "r²SCAN", "program": "our DFT code", "energy_above_hull_meV_per_atom": 0, "magnetic_order": "ferromagnetic", "kind_of_order_is_decided_in_this_method": false}, "notes_on_the_results": {"notes": ["The remaining notes are on the crystal's structure and ground state.", "The magnetic order is undecided, since the lowest states are too close to rank with confidence. DFT often gives a metal weak moments that the real one lacks, so this one's may not be real."]}, "run_times": {"this_property": ["Our DFT code, r²SCAN single point with Bader charges (16 atoms, 1,568 k-points, spin-polarised): 2.9 min on 16 vCPUs (Intel Xeon)."]}}